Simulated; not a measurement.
{"formula": "Y4AuAsTe2", "space_group": "P2/m", "property": "orbital make-up of the electronic states", "method": {"name": "r²SCAN+rVV10, with Löwdin's projections of the states", "program": "our DFT code", "known_error": "In our tests on 61 crystals, our DFT code and VASP agreed within 0.05 eV on a centre and 1 point on a share nine times in ten, but another choice of orbitals often changes a share by 10 to 60% of itself, and typically moves a centre by 0.1 eV, or by 0.3 for an early metal's d and 0.7 for a metal's p."}, "notes": ["Our DFT code projects the states on free atoms' orbitals, made orthogonal by Löwdin's method, and our own script averages over energy, so counts and shares are approximate.", "A shell's centre is the mean energy of the middle 80% of its filled states, over all its element's atoms, and its marks are the means around their 10% and 90% points. Its count includes its share of the bonds, so a formally empty shell has one too.", "Energies are from the Fermi level, and states are counted down to −12 eV, or −17 for Y 4d, As 4s, As 4p, Te 5s and Te 5p. A shell may have gaps between its marks, so its centre is a mean and needn't be a level. Weight in a distant band can pull a mark far out, and the centre too.", "Densities of states are of both spins, and are converged to about 5%, except beside narrow peaks and in dips. Those at the Fermi level are averaged over about 0.1 eV, so beside a steep edge they take in its tail.", "The rest of the states lies in shells that aren't named, such as most elements' outer s, or in no orbital, as between the atoms. Most metals' empty p shells aren't projected on, so their neighbours' counts and shares take in part of that weight.", "The d shell of Y is wide enough to take in part of the neighbours' states, so its weight in the filled states and at the Fermi level can be too high.", "These states are calculated without spin–orbit coupling, which would split Au 5d and Te 5p."], "values": {"filled_shells": {"Y 4d": {"electrons_per_atom": 2.1, "centre_eV": null, "lower_mark_eV": null, "upper_mark_eV": -0.2}, "Au 5d": {"electrons_per_atom": 9.5, "centre_eV": -5.27, "lower_mark_eV": -5.5, "upper_mark_eV": -4.8}, "As 4s": {"electrons_per_atom": 1.5, "centre_eV": -11.11, "lower_mark_eV": -11.2, "upper_mark_eV": -10.7}, "As 4p": {"electrons_per_atom": 4.0, "centre_eV": -2.99, "lower_mark_eV": -4.4, "upper_mark_eV": -2.3}, "Te 5s": {"electrons_per_atom": 1.6, "centre_eV": -12.3, "lower_mark_eV": -12.6, "upper_mark_eV": -11.5}, "Te 5p": {"electrons_per_atom": 4.6, "centre_eV": -3.89, "lower_mark_eV": -5.3, "upper_mark_eV": -2.7}}, "states_at_the_fermi_level_per_eV_per_atom": 0.62, "mean_states_per_eV_per_atom_in_ranges_from_the_fermi_level": {"−1.5 to 0 eV": 0.33, "−0.3 to 0 eV": 0.59, "0 to 0.3 eV": 0.57, "0 to 1.5 eV": 0.48}, "shares_at_the_fermi_level_percent": {"Y 4d": 75, "Te 5p": 5, "As 4p": 2, "Au 5d": 1, "the rest": 17}, "states_at_the_fermi_level_per_eV_per_atom_of_its_element": {"Y 4d": 0.92, "Au 5d": 0.057, "As 4s": 0.004, "As 4p": 0.087, "Te 5s": 0.007, "Te 5p": 0.11}}, "structure": {"cell": {"a": 7.429, "b": 4.158, "c": 7.415, "beta": 108.69}, "sites": [["Y", "2m", 0.223, 0, 0.7367], ["Y", "2n", 0.2225, 0.5, 0.2412], ["Au", "1a", 0, 0, 0], ["As", "1f", 0, 0.5, 0.5], ["Te", "1e", 0.5, 0.5, 0], ["Te", "1g", 0.5, 0, 0.5]], "relaxed_in": "r²SCAN+rVV10", "starting_structure": "a calculated one from the Alexandria database"}, "ground_state": {"method": "r²SCAN+rVV10", "program": "our DFT code", "energy_above_hull_meV_per_atom": 63, "magnetic_order": "none"}, "notes_on_the_results": {"notes": ["Part of Y 4d lies far down, among the s bands, which pull its lower mark down to −7.7 eV, and can pull its centre too, which comes out at −2.78 eV, so neither is given as a value.", "Within 1.5 eV of the Fermi level the density of states, per eV and atom and averaged over about 0.1 eV, is highest (0.74) at −0.45 eV. It stays above half of that from −0.68 to +0.47 eV. Unaveraged, it is under 0.002, as in a gap or a very light band, from about −1.63 to −1.28 eV."]}, "run_times": {"this_property": ["Our DFT code, r²SCAN+rVV10 single point with density of states (8 atoms, 225 k-points, 1,600-point k-mesh for the density of states): 46 s on 16 vCPUs (AMD EPYC)."]}}